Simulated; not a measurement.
{"step": "(Cp)* → CHCHCHCHCH*", "abbreviations": {"Cp": "cyclopentadienyl, C5H5"}, "face": "CoSi₂(111)", "about": "Part of a network of reactions for the thermal atomic layer deposition of CoSi2 on itself. The slab was cut from the crystal at rev-vdW-DF2's lattice (a = 5.349 Å), and is 10.7 Å thick, with its lowest 50% of atoms held and Si outermost. In rev-vdW-DF2 it had the lowest surface energy of 18 endings of 9 low-index faces that aren't polar, each in its smallest cell, at chemical potentials midway between those of the film's equilibria with its two neighbouring solids. In rev-vdW-DF2's tests of this slab with Cl, CO and an adatom, a finer k-mesh than the energies' moved an energy of adsorption by up to 0.02 eV (1.6%), a wider cell (where the site was the same) by 0.01 eV (1.2%), and more held layers by 0.09 eV (7.5%), where the percentages are of those energies' mean size.", "method": "Plane-wave PAW DFT in our DFT code. rev-vdW-DF2 made the structures and vibrations, from starts that learned potentials proposed, and r²SCAN+rVV10, optB88-vdW and RPBE are single points on those structures. optB88-vdW is close kin to rev-vdW-DF2, so their agreement shows little, and RPBE has no dispersion, so it binds large fragments too weakly. A star marks what is adsorbed. Each fragment is alone in its cell on a clean face, where a film that grows is crowded and rough. Energies are electronic, with no zero-point energy unless they say so. The slab is Co36Si72, with its lowest 54 atoms held, in a cell of 1.12 nm² by 27.5 Å, with a dipole correction. Its k-mesh is 2×2 shifted for structures and 3×3 shifted for energies, which are extrapolated from a Gaussian smearing of 0.2 eV. Each energy had a search for lower electronic states. rev-vdW-DF2's also tested for a magnet, and the other methods have spin only where it found one. Wavenumbers are with the slab held still, so by the reduced mass the stretch of a bond to one of its atoms is too low, by up to about half where that atom is much the lighter. Reactants and products are each at their lowest found, and apart, from runs that aren't among those timed here. Atoms count as bonded within 1.22 times the sum of their covalent radii plus 0.1 Å, and hollows of different stacking aren't told apart.", "search": "The learned potential PET-MAD began 18 scans and 40 guesses with the bonds half made, and refined the lowest, which it also tried at 24 other places. Another learned potential climbed from 32 copies of the lowest tops. DFT tried 4 of the lowest paths, and a lower one may exist. Moves between sites and conformers are taken to be faster than the step. One calculator jumped between all these structures, which is the likely cause of any warning on its trajectory's energy.", "known_errors": ["Against 15 barriers of small molecules on Ru, Rh, Ir and NiAl, derived from measurements (three are those of functionals that match molecular beams, one of them RPBE), the mean absolute error was 0.41 eV (46% of the mean size) in rev-vdW-DF2, 0.50 (55%) in r²SCAN+rVV10, 0.35 (39%) in optB88-vdW and 0.16 (18%) in RPBE. On average rev-vdW-DF2 put the 7 from the gas 0.56 eV (77%) too low, the 5 splittings on the surface 0.29 eV (31%) too low and the 3 recombinations 0.28 eV (22%) too high. In rev-vdW-DF2, 29 differences between them of over 0.2 eV (0.87 on average) were 58% off, and 86% had the right sign. So rev-vdW-DF2 missed our pass mark (0.2 eV and 25%, with differences under 50% off and 85% right in sign). RPBE met it. Trends between faces are barely tested. No measured case had a halogen, a precursor or a large ligand, or was on Mo or a silicide.", "A random 162 steps were searched again on PET-MAD alone, about three times as hard and from another seed. In rev-vdW-DF2 its top was over 0.1 eV lower (about 14% of a typical barrier) in 24, and that much higher in 11. Only 10 of the lower ones were converged saddles that lead to the products, and those were at most 0.5 eV lower.", "As a test of the program alone, VASP made r²SCAN+rVV10 single points on the same structures for 1099 steps of smaller fragments without spin. Its barriers differed from our DFT code's by a mean 0.004 eV (0.6% of their mean size), and by at most 0.03."], "outcome": "The top is a saddle that was converged on DFT's forces, with a negative curvature along its mode. DFT relaxations from its two sides gave the structures before and after it. Those could stop at 0.05 eV/Å, so either may be a shelf and no true minimum.", "top_above_the_reactants_eV": {"rev-vdW-DF2": 0.92, "r²SCAN+rVV10": 0.93, "optB88-vdW": 0.93, "RPBE": 1.0, "range": "0.08 eV, 8% of their mean size (0.01 eV without RPBE)"}, "reaction_energy_eV": {"rev-vdW-DF2": -0.07, "r²SCAN+rVV10": -0.16, "optB88-vdW": -0.09, "RPBE": 0.03, "range": "0.19 eV, of values near zero (0.09 eV without RPBE)", "signs": "too near zero to tell"}, "rates": {"about": "By transition-state theory, at kT/h over the highest in free energy of the top and the two sides, with no tunnelling, diffusion or count of equivalent paths. Where two fragments meet, a constant is per site, and is to be multiplied by both coverages. The adsorbate's atoms vibrate harmonically on a rigid slab, with imaginary modes and those under 50 cm⁻¹ raised to that, which understates the entropy of what is loosely bound.", "°C": [200, 300, 400], "forward": {"rev-vdW-DF2_zero_point_change_to_the_top_eV": -0.09, "rev-vdW-DF2_prefactor_over_the_top_at_300_°C_per_s": "3.0e+12", "log10_rate_constant_per_s": {"rev-vdW-DF2": [3.6, 5.2, 6.3], "r²SCAN+rVV10": [3.4, 5.1, 6.2], "optB88-vdW": [3.5, 5.1, 6.2], "RPBE": [2.7, 4.5, 5.7], "range": [0.9, 0.7, 0.6], "range_without_RPBE": [0.2, 0.1, 0.1]}}, "backward": {"rev-vdW-DF2_zero_point_change_to_the_top_eV": -0.05, "rev-vdW-DF2_prefactor_over_the_top_at_300_°C_per_s": "7.4e+12", "log10_rate_constant_per_s": {"rev-vdW-DF2": [2.9, 4.7, 5.9], "r²SCAN+rVV10": [1.7, 3.7, 5.1], "optB88-vdW": [2.5, 4.4, 5.7], "RPBE": [3.1, 4.9, 6.1], "range": [1.4, 1.2, 1.0], "range_without_RPBE": [1.2, 1.0, 0.8]}}}, "in_rev-vdW-DF2": {"apart": {"(Cp)*": "C to 1 Si; C to 1 Co and 1 Si (×2)", "CHCHCHCHCH*": "C to 1 Co and 1 Si (×3)"}, "along_the_path": {"before": {"eV_against_the_top_on_the_structures_mesh": -0.93, "parting_C1–C3_Å": 1.5, "bonded": "C to 1 Co and 1 Si (×2); C to 1 Si"}, "top": {"eV_against_the_top_on_the_structures_mesh": 0.0, "parting_C1–C3_Å": 2.15, "bonded": "C to 1 Co and 1 Si (×2); C to 1 Si"}, "after": {"eV_against_the_top_on_the_structures_mesh": -0.75, "parting_C1–C3_Å": 2.87, "bonded": "C to 1 Co and 1 Si (×2)"}}, "at_the_top": {"bonds_to_the_slab_Å": {"C1–Si(s)": [1.97], "C1–Co(s)": [2.05], "C3–Si(s)": [1.94], "C3–Co(s)": [2.14], "C9–Si(s)": [2.07]}, "own_bonds_Å": {"C3–C5": 1.46, "C5–C7": 1.36, "C1–C9": 1.51, "C7–C9": 1.47}, "bader_charge_e": -1.46, "bader_charges_e": {"C1": -0.6, "C3": -0.63, "C5": -0.06, "C7": -0.01, "C9": -0.4}, "work_function_eV": {"clean": 5.15, "with_it": 4.39}, "d_band_centre_of_the_bonded_atoms_when_clean_eV": -1.26, "largest_move_of_a_slab_atom_Å": 0.16, "wavenumbers_cm-1": "266i 113 167 201 221 320 422 541 565 583 724 758 830 857 865 895 958 1005 1045 1098 1148 1183 1249 1328 1512 2931 2944 2961 3052 3087", "structure_Å": "C1 0.00 0.00 1.27; H2 -0.86 0.07 1.96; C3 1.00 1.90 1.39; H4 0.43 2.67 1.94; C5 2.12 1.34 2.15; H6 2.80 2.04 2.64; C7 2.23 -0.01 2.34; H8 3.08 -0.46 2.84; C9 1.16 -0.83 1.77; H10 0.82 -1.64 2.45; Co(s) -0.18 -0.75 -0.63; Si(s) -0.17 1.42 -0.08; Co(s) 1.77 2.48 -0.52; Si(s) 1.83 -1.82 0.09"}}, "run_times": ["a search for a fragment's poses with the learned potential PET-MAD (118 atoms): 837 s on 16 vCPUs (AMD EPYC).", "a search for a step's saddles with the learned potential PET-MAD (118 atoms): 862 s on 16 vCPUs (AMD EPYC).", "rev-vdW-DF2 search for a saddle and its ends in our DFT code, with the learned potential PET-MAD choosing the steps, 2 runs (118 atoms): 836 to 1,231 s each on 16 vCPUs (AMD EPYC).", "rev-vdW-DF2 relaxation of a slab in our DFT code (108 atoms): 32 s on 16 vCPUs (AMD EPYC).", "rev-vdW-DF2 single point on a slab in our DFT code, with a search for lower electronic states, 3 runs (108 to 118 atoms): 19 to 417 s each on 16 vCPUs (AMD EPYC).", "r²SCAN+rVV10 single point on a slab in our DFT code, with a search for lower electronic states, 2 runs (108 to 118 atoms): 115 to 149 s each on 16 vCPUs (AMD EPYC).", "optB88-vdW single point on a slab in our DFT code, with a search for lower electronic states, 2 runs (108 to 118 atoms): 45 to 79 s each on 16 vCPUs (AMD EPYC).", "RPBE single point on a slab in our DFT code, with a search for lower electronic states, 2 runs (108 to 118 atoms): 34 to 41 s each on 16 vCPUs (AMD EPYC).", "searches for saddles and their ends with a learned potential, and not DFT (118 atoms): 17 s on one shared H100.", "rev-vdW-DF2 force constants of an adsorbate by finite differences in our DFT code, 2 runs (118 atoms): 505 to 637 s each on 16 vCPUs (AMD EPYC)."]}